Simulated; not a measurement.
{"formula": "C26H12N4S2", "space_group": "P-1", "property": "electric field gradients and quadrupole couplings", "method": {"name": "r²SCAN+rVV10", "program": "dft", "known_error": "In our tests on 74 crystals, 83 quadrupole couplings of various elements lay typically 10% from the measured ones, and within 25% four times in five, though small ones can be far off."}, "notes": ["The gradients are for atoms at rest. Vzz is the tensor's principal value of largest size. A coupling is the size of eQVzz/h, for the isotope's tabulated quadrupole moment Q (Stone, IAEA, INDC(NDS)-0833, 2021). A site's number counts its element's sites in the structure's order.", "Our tests had no ²H, and no ¹⁴N in a molecule. Where water or a CH₃, NH₃ or NH₄ group turns, a measured coupling is an average, and can be far smaller."], "caution": "Some of these results are doubtful; see the notes after them.", "structure": {"cell": {"a": 6.933, "b": 7.709, "c": 9.007, "alpha": 80.96, "beta": 89.17, "gamma": 87.55}, "sites": [["C", "2i", 0.0085, 0.4435, 0.3583], ["C", "2i", 0.0448, 0.6707, 0.5193], ["C", "2i", 0.056, 0.619, 0.3733], ["C", "2i", 0.1131, 0.7369, 0.2484], ["C", "2i", 0.1335, 0.6903, 0.103], ["C", "2i", 0.1557, 0.9121, 0.2595], ["C", "2i", 0.3046, 0.0285, 0.7457], ["C", "2i", 0.3133, 0.1021, 0.8783], ["C", "2i", 0.3529, 0.1247, 0.6088], ["C", "2i", 0.3706, 0.2725, 0.8769], ["C", "2i", 0.4146, 0.2965, 0.6039], ["C", "2i", 0.4219, 0.3695, 0.7394], ["C", "2i", 0.4742, 0.4205, 0.4804], ["H", "2i", 0.0148, 0.4028, 0.2485], ["H", "2i", 0.0792, 0.8036, 0.5315], ["H", "2i", 0.2577, 0.8952, 0.7528], ["H", "2i", 0.2744, 0.0248, 0.9844], ["H", "2i", 0.3434, 0.0709, 0.5051], ["H", "2i", 0.3739, 0.3283, 0.9799], ["N", "2i", 0.1551, 0.6562, 0.9829], ["N", "2i", 0.1898, 0.0566, 0.2662], ["S", "2i", 0.5005, 0.5841, 0.7106]], "relaxed_in": "r²SCAN+rVV10", "starting_structure": "a measured one from the Crystallography Open Database"}, "values": {"sites": {"C1": {"Vzz_1e21_V_per_m2": 3.26, "asymmetry": 0.46}, "C2": {"Vzz_1e21_V_per_m2": 2.89, "asymmetry": 0.46}, "C3": {"Vzz_1e21_V_per_m2": 3.53, "asymmetry": 0.23}, "C4": {"Vzz_1e21_V_per_m2": 1.35, "asymmetry": 0.11}, "C5": {"Vzz_1e21_V_per_m2": -3.19, "asymmetry": 0.03}, "C6": {"Vzz_1e21_V_per_m2": -3.27, "asymmetry": 0.07}, "C7": {"Vzz_1e21_V_per_m2": 3.05, "asymmetry": 0.08}, "C8": {"Vzz_1e21_V_per_m2": 3.15, "asymmetry": 0.03}, "C9": {"Vzz_1e21_V_per_m2": 2.72, "asymmetry": 0.32}, "C10": {"Vzz_1e21_V_per_m2": 2.67, "asymmetry": 0.28}, "C11": {"Vzz_1e21_V_per_m2": 1.95, "asymmetry": 0.59}, "C12": {"Vzz_1e21_V_per_m2": -2.57, "asymmetry": 0.09}, "C13": {"Vzz_1e21_V_per_m2": -1.95, "asymmetry": 0.16}, "H1": {"Vzz_1e21_V_per_m2": 2.74, "asymmetry": 0.08, "isotope": "2H", "quadrupole_coupling_size_MHz": 0.189, "highest_NQR_line_MHz": 0.146}, "H2": {"Vzz_1e21_V_per_m2": 2.84, "asymmetry": 0.07, "isotope": "2H", "quadrupole_coupling_size_MHz": 0.197, "highest_NQR_line_MHz": 0.151}, "H3": {"Vzz_1e21_V_per_m2": 2.84, "asymmetry": 0.06, "isotope": "2H", "quadrupole_coupling_size_MHz": 0.196, "highest_NQR_line_MHz": 0.15}, "H4": {"Vzz_1e21_V_per_m2": 2.94, "asymmetry": 0.05, "isotope": "2H", "quadrupole_coupling_size_MHz": 0.203, "highest_NQR_line_MHz": 0.155}, "H5": {"Vzz_1e21_V_per_m2": 2.81, "asymmetry": 0.07, "isotope": "2H", "quadrupole_coupling_size_MHz": 0.194, "highest_NQR_line_MHz": 0.149}, "H6": {"Vzz_1e21_V_per_m2": 2.87, "asymmetry": 0.07, "isotope": "2H", "quadrupole_coupling_size_MHz": 0.198, "highest_NQR_line_MHz": 0.152}, "N1": {"Vzz_1e21_V_per_m2": -8.12, "asymmetry": 0.25, "Vzz_axis": "towards a neighbouring C", "isotope": "14N", "quadrupole_coupling_size_MHz": 4.01, "highest_NQR_line_MHz": 3.26}, "N2": {"Vzz_1e21_V_per_m2": -8.11, "asymmetry": 0.27, "Vzz_axis": "towards a neighbouring C", "isotope": "14N", "quadrupole_coupling_size_MHz": 4.01, "highest_NQR_line_MHz": 3.27}, "S": {"Vzz_1e21_V_per_m2": 18.8, "asymmetry": 0.93, "isotope": "33S", "quadrupole_coupling_size_MHz": 31.5, "highest_NQR_line_MHz": 17.9}}}, "ground_state": {"method": "r²SCAN+rVV10", "program": "dft", "energy_above_hull_meV_per_atom": 312, "magnetic_order": "none"}, "notes_on_the_results": {"notes": ["By Löwdin's projections, N1's p orbital along the axis of Vzz holds 1.49 electrons, and the two across it 1.10 each on average; N2's p orbital along the axis of Vzz holds 1.49 electrons, and the two across it 1.10 each on average. These counts move charge from anions to cations, so they compare only between sites with like neighbours, and to about 0.03 electron. In our tests such counts followed large changes of a gradient, but not always those of about 10%.", "Where the asymmetry is near 1, Vzz's sign and axis say little.", "The remaining notes are on the crystal's structure and ground state.", "Its volume ends 7% smaller than in the measured structure from which it began. The calculation leaves out thermal and zero-point expansion.", "In our tests on crystals of molecules, so narrow a gap in r²SCAN+rVV10 was typically 25 to 40% narrower than HSE06's, which may itself be too narrow."]}, "run_times": {"this_property": ["r²SCAN+rVV10 single point with electric field gradients (44 atoms, 90 k-points): 20 s on 16 vCPUs (AMD EPYC).", "r²SCAN+rVV10 single point (44 atoms, 90 k-points): 23 s on 16 vCPUs (AMD EPYC).", "Together these used 11 vCPU-minutes."]}}